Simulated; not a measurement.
{"material": "Pt₂Te₃ on 4H-SiC(000-1)", "family": "contacts to silicon carbide", "design": {"semiconductor": "4H-SiC", "face": "(000-1)", "contact": "Pt2Te3"}, "name": "Pt₂Te₃ on 4H-SiC(000-1)", "semiconductor": "4H-SiC", "semiconductor_face": "(000-1)", "contact": "Pt2Te3", "contact_structure": "relaxed from COD 8104023", "contact_space_group": "R-3m", "spin": "none, so any magnetic order is left out", "terminating_element": null, "segregated_element": null, "method": "Periodic cells of alternating semiconductor and contact, each with two interfaces and its own orientation of the contact, which takes the strain. The learned potential PET-MAD chose each cell's endings and arrangement. Our DFT code then relaxed all but the semiconductor's middle in r²SCAN (PAW, 480 eV). A barrier joins r²SCAN's Fermi level to the bulk's HSE06 band edges through the electrostatic potential in that middle, with spin–orbit coupling in the valence edge. It is the named face's, and the interface energy is the mean of that face's and the opposite one's. The interface energy is against the bulk semiconductor and the strained contact, whose strain energy is the learned potential's, at the chemical potentials given, which are in the middle of any range that is left free, and against the pure element for any added atoms. That with no reservoir has each cell at the potentials that favour it least, of those that the two crystals allow. A relaxation has settled once its forces are under 0.12 eV/Å and the next step promises under 0.03 eV, or once they are under 0.35 eV/Å and two steps have gained under 0.03 eV.", "check_against_measurements": {"summary": "This method failed its comparison with measurements on such contacts. Against 8 published barriers of cleanly laid or reacted contacts on bare 6H-SiC, it was 0.39 eV off (root mean square), and 0.18 eV too high on average. Seven more, on oxygen-covered 3C-SiC, were 0.71 eV too low. Over all 15, the difference between two contacts was 0.51 eV off, which is worse than the 0.41 eV of predicting none, and had the right sign in only 12 of 23 pairs that differ by 0.2 eV or more. Most compounds, and interface energies, are unchecked. The calculated gaps are 0.11 to 0.14 eV under the measured ones in Hara's thesis (Kyoto University). So these values are this method's, and aren't known to be a real contact's.", "properties": {}}, "notes": ["with one cell, the barrier is that of the arrangement found, and another search could give a different one", "on this polar face the barrier is rough, as the potential's slope in the semiconductor's middle is followed in a straight line to the face", "every interface is clean and at 0 K; the search lets the outer 3 to 4 Å of each crystal mix, which for a reactive metal can take up most or all of the contact, as that may be only 11 Å thick", "the search is short and can miss the lowest arrangement, and the barriers have no image lowering or band bending", "the k-mesh is shifted to leave out the zone's centre, so states at a band's very edge aren't sampled; a negative barrier means that the Fermi level lies in the band, and its size is rough", "VASP supplied the band edges' small steps from the k-mesh to the true extrema, and the spin–orbit shift", "the search could add or remove outer atoms, so the element that meets the contact needn't be the one that usually ends this face"], "electron_barrier_eV": 1.58, "hole_barrier_eV": 1.56, "hse06_band_gap_eV": 3.14, "interface_energy_J_per_m2": 0.78, "interface_energy_with_no_reservoir_J_per_m2": 1.15, "values_are": "means over the cells", "cells_without_a_result": 0, "barrier_standard_error_eV": 0.27, "barrier_standard_error_is": "from the 0.27 eV by which such a contact's cells usually scatter", "chemical_potentials_against_the_elements_eV": {"Si": -0.36, "C": -0.36, "Pt": -0.53, "Te": -0.35}, "cells": [{"contact_face": "(0001)", "contact_strains_percent": [1.2, 1.2], "area_angstrom2": 57.4, "formula": "C56Pt27Si63Te40", "electron_barrier_eV": 1.58, "hole_barrier_eV": 1.56, "interface_energy_J_per_m2": 0.78, "rough_electron_barrier_at_the_opposite_face_eV": 0.96, "k_mesh": [4, 4, 1], "largest_force_eV_per_angstrom": 0.043, "relaxation_settled": true, "thickest_mixed_layer_angstrom": 0.0, "contact_atoms": 67, "contact_atoms_over_3.6_angstrom_from_the_semiconductors": 52, "structure_from_the_learned_potential": {"lattice_angstrom": [[6.152, 5.327, 0.0], [-7.689, 2.664, 0.0], [5.412, 0.314, 51.702]], "species": ["Te", "Te", "Te", "Te", "Pt", "Pt", "Pt", "Si", "Si", "Si", "Si", "Si", "Si", "Si", "C", "C", "C", "C", "C", "C", "C", "Si", "Si", "Si", "Si", "Si", "Si", "Si", "C", "C", "C", "C", "C", "C", "C", "Si", "Si", "Si", "Si", "Si", "Si", "Si", "C", "C", "C", "C", "C", "C", "C", "Si", "Si", "Si", "Si", "Si", "Si", "Si", "C", "C", "C", "C", "C", "C", "C", "Si", "Si", "Si", "Si", "Si", "Si", "Si", "C", "C", "C", "C", "C", "C", "C", "Si", "Si", "Si", "Si", "Si", "Si", "Si", "C", "C", "C", "C", "C", "C", "C", "Si", "Si", "Si", "Si", "Si", "Si", "Si", "C", "C", "C", "C", "C", "C", "C", "Si", "Si", "Si", "Si", "Si", "Si", "Si", "C", "C", "C", "C", "C", "C", "C", "Si", "Si", "Si", "Si", "Si", "Si", "Si", "Pt", "Pt", "Pt", "Pt", "Te", "Te", "Te", "Te", "Te", "Te", "Te", "Te", "Pt", "Pt", "Pt", "Pt", "Te", "Te", "Te", "Te", "Te", "Te", "Te", "Te", "Pt", "Pt", "Pt", "Pt", "Te", "Te", "Te", "Te", "Te", "Te", "Te", "Te", "Pt", "Pt", "Pt", "Pt", "Pt", "Pt", "Pt", "Pt", "Te", "Te", "Te", "Te", "Te", "Te", "Te", "Te", "Pt", "Pt", "Pt", "Pt", "Te", "Te", "Te", "Te"], "cartesian_positions_angstrom": [[-0.066, 0.072, -12.891], [-4.425, 2.166, -12.866], [-3.833, 5.467, -12.903], [-1.245, 3.33, -12.844], [1.236, 2.463, -12.808], [3.331, 5.384, -12.794], [0.601, 5.14, -12.663], [1.511, 2.658, -10.46], [3.085, 5.341, -10.457], [0.054, 5.308, -10.421], [-1.533, 7.992, -10.355], [-3.137, 5.336, -10.364], [-4.598, 2.631, -10.324], [-1.517, 2.713, -10.324], [-1.54, 6.19, -9.84], [-6.138, 3.544, -9.785], [-1.533, 0.911, -9.785], [-3.083, 3.565, -9.768], [3.039, 3.568, -9.776], [1.562, 6.204, -9.732], [0.017, 3.556, -9.726], [-1.538, 6.208, -7.892], [-1.538, 0.896, -7.87], [-6.15, 3.553, -7.869], [3.06, 3.561, -7.876], [-3.078, 3.559, -7.851], [1.545, 6.208, -7.851], [0.011, 3.555, -7.847], [4.614, 4.44, -7.28], [-0.004, 7.1, -7.268], [-4.617, 4.446, -7.259], [0.003, 1.774, -7.254], [-1.537, 4.443, -7.256], [-3.072, 1.782, -7.251], [1.539, 4.442, -7.231], [0.001, 1.774, -5.35], [1.54, 4.44, -5.34], [-4.614, 4.442, -5.351], [4.615, 4.44, -5.361], [-3.074, 1.778, -5.348], [-1.537, 4.443, -5.349], [-0.003, 7.104, -5.356], [-6.15, 3.551, -4.727], [3.079, 3.553, -4.725], [-3.075, 3.554, -4.726], [-1.539, 6.217, -4.728], [-1.538, 0.886, -4.728], [-0.0, 3.551, -4.724], [1.537, 6.219, -4.725], [-6.152, 3.552, -2.832], [3.076, 3.552, -2.832], [-3.076, 3.552, -2.832], [-1.538, 6.215, -2.832], [-1.538, 0.888, -2.832], [0.0, 3.552, -2.832], [1.538, 6.215, -2.832], [-4.614, 2.664, -2.209], [-3.076, 5.327, -2.209], [-1.538, 2.664, -2.209], [0.0, 5.327, -2.209], [0.0, 0.0, -2.209], [1.538, 2.664, -2.209], [3.076, 5.327, -2.209], [-4.614, 2.664, -0.315], [-3.076, 5.327, -0.315], [-1.538, 2.664, -0.315], [0.0, 5.327, -0.315], [0.0, 0.0, -0.315], [1.538, 2.664, -0.315], [3.076, 5.327, -0.315], [-6.152, 3.552, 0.315], [3.076, 3.552, 0.315], [-3.076, 3.552, 0.315], [-1.538, 6.215, 0.315], [-1.538, 0.888, 0.315], [0.0, 3.552, 0.315], [1.538, 6.215, 0.315], [-6.152, 3.552, 2.203], [3.076, 3.552, 2.203], [-3.076, 3.552, 2.203], [-1.538, 6.215, 2.203], [-1.538, 0.888, 2.203], [0.0, 3.552, 2.203], [1.538, 6.215, 2.203], [0.0, 1.776, 2.826], [1.538, 4.44, 2.826], [-4.614, 4.44, 2.826], [4.614, 4.44, 2.826], [-3.076, 1.776, 2.826], [-1.538, 4.44, 2.826], [0.0, 7.103, 2.826], [0.015, 1.783, 4.729], [1.525, 4.448, 4.729], [-4.607, 4.43, 4.722], [4.614, 4.439, 4.696], [-3.087, 1.774, 4.722], [-1.54, 4.422, 4.729], [0.004, 7.113, 4.722], [-6.134, 3.559, 5.392], [3.068, 3.549, 5.305], [-3.078, 3.531, 5.392], [-1.533, 6.208, 5.304], [-1.535, 0.895, 5.304], [-0.0, 3.551, 5.402], [1.522, 6.226, 5.393], [-1.538, 0.895, 7.162], [-1.531, 6.207, 7.163], [3.067, 3.546, 7.164], [-6.132, 3.564, 7.314], [-3.074, 3.525, 7.315], [1.516, 6.223, 7.315], [-0.001, 3.549, 7.323], [-1.541, 7.975, 7.749], [-3.086, 5.334, 7.753], [3.09, 5.329, 7.752], [-1.534, 2.624, 7.945], [1.567, 2.684, 7.945], [-0.035, 5.339, 7.945], [-4.614, 2.662, 8.031], [5.782, 5.344, 9.571], [-2.873, 5.634, 9.576], [3.242, 4.997, 9.577], [-0.549, 5.374, 9.815], [1.848, 3.116, 9.815], [-1.301, 2.162, 9.815], [-4.613, 2.665, 9.978], [-0.423, 7.328, 11.168], [-3.058, 1.299, 11.169], [-4.214, 4.698, 11.17], [-0.004, 3.552, 11.187], [4.603, 4.447, 12.503], [-2.317, 3.416, 12.726], [1.029, 5.626, 12.726], [1.273, 1.621, 12.729], [-1.529, 5.345, 15.407], [2.32, 3.983, 15.406], [-4.612, 2.665, 15.406], [-0.786, 1.332, 15.407], [3.067, 6.21, 16.78], [-0.77, 7.562, 16.78], [0.001, 3.554, 16.77], [-3.832, 4.881, 16.78], [0.751, 5.776, 18.129], [4.614, 4.442, 18.131], [-2.3, 3.093, 18.129], [1.55, 1.793, 18.129], [-1.53, 5.328, 20.963], [2.314, 3.996, 20.963], [-4.606, 2.664, 20.962], [-0.761, 1.333, 20.963], [-3.838, 4.884, 22.32], [0.007, 3.552, 22.32], [-0.761, 7.547, 22.32], [3.084, 6.217, 22.32], [0.777, 5.772, 23.686], [4.621, 4.441, 23.685], [-2.3, 3.111, 23.686], [1.543, 1.776, 23.686], [-1.522, 5.326, 26.52], [2.321, 3.995, 26.518], [-4.601, 2.665, 26.52], [-0.755, 1.329, 26.519], [-3.83, 4.884, 27.702], [0.015, 3.548, 27.701], [-0.756, 7.546, 27.705], [3.088, 6.214, 27.7], [0.785, 5.765, 29.149], [4.626, 4.44, 29.152], [-2.291, 3.105, 29.145], [1.556, 1.774, 29.153], [-1.525, 5.326, 30.333], [2.322, 3.993, 30.348], [-4.594, 2.655, 30.337], [-0.75, 1.336, 30.339], [-3.807, 4.851, 33.158], [-0.021, 3.555, 33.169], [-0.755, 7.528, 33.118], [3.105, 6.243, 33.185], [0.794, 5.783, 34.517], [4.64, 4.421, 34.5], [-2.285, 3.101, 34.606], [1.531, 1.772, 34.469], [-1.441, 5.347, 35.949], [2.321, 3.979, 35.773], [-4.682, 2.736, 35.934], [-0.731, 1.243, 35.895]]}, "structure_relaxed_in_r2scan": {"lattice_angstrom": [[6.152, 5.327, 0.0], [-7.689, 2.664, 0.0], [5.338, 0.306, 51.639]], "species": ["Te", "Te", "Te", "Te", "Pt", "Pt", "Pt", "Si", "Si", "Si", "Si", "Si", "Si", "Si", "C", "C", "C", "C", "C", "C", "C", "Si", "Si", "Si", "Si", "Si", "Si", "Si", "C", "C", "C", "C", "C", "C", "C", "Si", "Si", "Si", "Si", "Si", "Si", "Si", "C", "C", "C", "C", "C", "C", "C", "Si", "Si", "Si", "Si", "Si", "Si", "Si", "C", "C", "C", "C", "C", "C", "C", "Si", "Si", "Si", "Si", "Si", "Si", "Si", "C", "C", "C", "C", "C", "C", "C", "Si", "Si", "Si", "Si", "Si", "Si", "Si", "C", "C", "C", "C", "C", "C", "C", "Si", "Si", "Si", "Si", "Si", "Si", "Si", "C", "C", "C", "C", "C", "C", "C", "Si", "Si", "Si", "Si", "Si", "Si", "Si", "C", "C", "C", "C", "C", "C", "C", "Si", "Si", "Si", "Si", "Si", "Si", "Si", "Pt", "Pt", "Pt", "Pt", "Te", "Te", "Te", "Te", "Te", "Te", "Te", "Te", "Pt", "Pt", "Pt", "Pt", "Te", "Te", "Te", "Te", "Te", "Te", "Te", "Te", "Pt", "Pt", "Pt", "Pt", "Te", "Te", "Te", "Te", "Te", "Te", "Te", "Te", "Pt", "Pt", "Pt", "Pt", "Pt", "Pt", "Pt", "Pt", "Te", "Te", "Te", "Te", "Te", "Te", "Te", "Te", "Pt", "Pt", "Pt", "Pt", "Te", "Te", "Te", "Te"], "cartesian_positions_angstrom": [[-0.089, 0.063, -12.903], [-4.423, 2.13, -12.858], [-3.859, 5.428, -12.882], [-1.236, 3.41, -12.823], [1.234, 2.438, -12.816], [3.352, 5.343, -12.821], [0.689, 5.084, -12.629], [1.504, 2.654, -10.465], [3.082, 5.333, -10.465], [0.049, 5.306, -10.422], [-1.536, 7.991, -10.384], [-3.143, 5.333, -10.363], [-4.602, 2.622, -10.333], [-1.515, 2.722, -10.334], [-1.545, 6.194, -9.835], [-6.142, 3.539, -9.785], [-1.534, 0.914, -9.796], [-3.088, 3.56, -9.76], [3.035, 3.566, -9.767], [1.56, 6.201, -9.723], [0.017, 3.556, -9.712], [-1.539, 6.207, -7.898], [-1.539, 0.899, -7.883], [-6.15, 3.551, -7.879], [3.056, 3.561, -7.88], [-3.08, 3.558, -7.856], [1.545, 6.207, -7.854], [0.011, 3.553, -7.848], [4.612, 4.442, -7.275], [-0.005, 7.1, -7.262], [-4.619, 4.445, -7.252], [0.002, 1.772, -7.248], [-1.539, 4.442, -7.249], [-3.072, 1.781, -7.244], [1.538, 4.442, -7.223], [0.001, 1.774, -5.351], [1.539, 4.44, -5.341], [-4.616, 4.442, -5.352], [4.614, 4.44, -5.363], [-3.074, 1.778, -5.348], [-1.539, 4.444, -5.351], [-0.004, 7.102, -5.357], [-6.152, 3.55, -4.725], [3.078, 3.552, -4.723], [-3.077, 3.554, -4.724], [-1.54, 6.218, -4.726], [-1.538, 0.886, -4.725], [-0.002, 3.551, -4.722], [1.537, 6.218, -4.723], [-6.152, 3.552, -2.832], [3.076, 3.552, -2.832], [-3.076, 3.552, -2.832], [-1.538, 6.215, -2.832], [-1.538, 0.888, -2.832], [0.0, 3.552, -2.832], [1.538, 6.215, -2.832], [-4.614, 2.664, -2.209], [-3.076, 5.327, -2.209], [-1.538, 2.664, -2.209], [0.0, 5.327, -2.209], [0.0, 0.0, -2.209], [1.538, 2.664, -2.209], [3.076, 5.327, -2.209], [-4.614, 2.664, -0.315], [-3.076, 5.327, -0.315], [-1.538, 2.664, -0.315], [0.0, 5.327, -0.315], [0.0, 0.0, -0.315], [1.538, 2.664, -0.315], [3.076, 5.327, -0.315], [-6.152, 3.552, 0.315], [3.076, 3.552, 0.315], [-3.076, 3.552, 0.315], [-1.538, 6.215, 0.315], [-1.538, 0.888, 0.315], [0.0, 3.552, 0.315], [1.538, 6.215, 0.315], [-6.152, 3.552, 2.203], [3.076, 3.552, 2.203], [-3.076, 3.552, 2.203], [-1.538, 6.215, 2.203], [-1.538, 0.888, 2.203], [0.0, 3.552, 2.203], [1.538, 6.215, 2.203], [0.0, 1.776, 2.826], [1.538, 4.44, 2.826], [-4.614, 4.44, 2.826], [4.614, 4.44, 2.826], [-3.076, 1.776, 2.826], [-1.538, 4.44, 2.826], [0.0, 7.103, 2.826], [0.011, 1.785, 4.73], [1.522, 4.449, 4.73], [-4.611, 4.432, 4.725], [4.611, 4.44, 4.703], [-3.088, 1.776, 4.725], [-1.541, 4.425, 4.731], [0.003, 7.114, 4.725], [-6.141, 3.561, 5.386], [3.064, 3.552, 5.306], [-3.079, 3.536, 5.387], [-1.535, 6.21, 5.307], [-1.537, 0.897, 5.306], [-0.002, 3.553, 5.398], [1.521, 6.225, 5.386], [-1.539, 0.898, 7.168], [-1.536, 6.211, 7.168], [3.063, 3.552, 7.167], [-6.144, 3.57, 7.307], [-3.075, 3.535, 7.31], [1.515, 6.221, 7.309], [-0.004, 3.554, 7.322], [-1.55, 7.977, 7.763], [-3.092, 5.346, 7.761], [3.09, 5.33, 7.764], [-1.533, 2.627, 7.94], [1.563, 2.693, 7.94], [-0.041, 5.341, 7.94], [-4.621, 2.666, 7.996], [5.805, 5.357, 9.594], [-2.885, 5.616, 9.591], [3.219, 5.024, 9.598], [-0.554, 5.364, 9.815], [1.85, 3.113, 9.817], [-1.309, 2.17, 9.815], [-4.636, 2.667, 9.92], [-0.373, 7.308, 11.162], [-3.098, 1.374, 11.155], [-4.242, 4.639, 11.16], [0.0, 3.549, 11.196], [4.626, 4.368, 12.551], [-2.313, 3.416, 12.748], [1.032, 5.627, 12.76], [1.274, 1.62, 12.759], [-1.478, 5.336, 15.408], [2.366, 3.978, 15.402], [-4.559, 2.659, 15.406], [-0.721, 1.333, 15.419], [3.111, 6.205, 16.776], [-0.722, 7.552, 16.771], [0.048, 3.553, 16.78], [-3.797, 4.871, 16.774], [0.801, 5.774, 18.116], [4.649, 4.428, 18.113], [-2.261, 3.094, 18.116], [1.588, 1.777, 18.122], [-1.484, 5.331, 20.983], [2.362, 4.0, 20.986], [-4.557, 2.669, 20.988], [-0.716, 1.337, 20.985], [-3.793, 4.888, 22.329], [0.052, 3.556, 22.328], [-0.716, 7.551, 22.328], [3.129, 6.22, 22.33], [0.822, 5.776, 23.694], [4.668, 4.443, 23.696], [-2.254, 3.114, 23.698], [1.59, 1.779, 23.694], [-1.533, 5.322, 26.496], [2.308, 3.988, 26.501], [-4.613, 2.662, 26.5], [-0.769, 1.323, 26.499], [-3.829, 4.884, 27.686], [0.012, 3.546, 27.682], [-0.757, 7.543, 27.686], [3.088, 6.21, 27.684], [0.786, 5.766, 29.131], [4.628, 4.441, 29.136], [-2.29, 3.105, 29.126], [1.558, 1.776, 29.136], [-1.515, 5.327, 30.308], [2.335, 4.001, 30.333], [-4.581, 2.654, 30.317], [-0.738, 1.343, 30.321], [-3.856, 4.838, 33.099], [-0.065, 3.538, 33.115], [-0.803, 7.513, 33.067], [3.05, 6.23, 33.119], [0.746, 5.772, 34.464], [4.585, 4.411, 34.43], [-2.33, 3.094, 34.551], [1.483, 1.759, 34.411], [-1.496, 5.334, 35.876], [2.275, 3.965, 35.711], [-4.719, 2.723, 35.859], [-0.786, 1.238, 35.819]]}}], "notes_on_the_results": {"notes": ["the search could add or remove atoms at the chemical potentials given, as if from a reservoir, and the interface energy includes what that gained; had the two crystals been their only source, with pure elements left over, the same cells would give 1.15 J/m², or less if those elements reacted in turn"]}, "run_times": ["structure search with the learned potential PET-MAD (186 atoms): 1,019 s on 16 vCPUs (AMD EPYC).", "r²SCAN relaxation in our DFT code (186 atoms): 434 s on 16 vCPUs (Intel Xeon).", "r²SCAN single point in our DFT code (186 atoms): 2,034 s on 16 vCPUs (Intel Xeon)."]}